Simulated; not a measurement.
{"formula": "Pd8In2As", "space_group": "P4/mmm", "property": "Bader charges", "method": {"name": "r²SCAN, with Bader's analysis of the density", "program": "our DFT code", "known_error": "In our tests on over 100 crystals, our DFT code's and VASP's mean charges of an element differed by 0.01 e in the median, and by about 0.3 e at most, in perchlorates, where our DFT code's match a calculation with all the electrons."}, "notes": ["Sites are numbered by element in the order of the structure's list, and are given only where an element's atoms differ by 0.05 e or more.", "A Bader charge is not an oxidation state: in a salt it's usually smaller, and in an alloy it also counts how the atoms share the space.", "Our own script averages the atoms' charges, and gives any maximum of the density on a bond between two like atoms of a non-metal or metalloid to those atoms.", "Electrons between the atoms, as in an electride, count as an atom's unless the density has a maximum there."], "structure": {"cell": {"a": 4.013, "c": 10.988}, "sites": [["Pd", "2e", 0, 0.5, 0.5], ["Pd", "2g", 0, 0, 0.3192], ["Pd", "4i", 0, 0.5, 0.1351], ["In", "2h", 0.5, 0.5, 0.3197], ["As", "1a", 0, 0, 0]], "relaxed_in": "r²SCAN", "starting_structure": "a calculated one, made by putting other elements into a structure from the Materials Project or the Crystallography Open Database and relaxing it with the learned potential PET-OMat"}, "values": {"mean_charges_e": {"Pd": -0.23, "In": 0.85, "As": 0.18}, "charges_of_unlike_sites_e": {"Pd1": -0.3, "Pd2": -0.3, "Pd3": -0.17}, "mean_basin_volumes_Å3": {"Pd": 16.7, "In": 14.7, "As": 14.2}}, "ground_state": {"method": "r²SCAN", "program": "our DFT code", "energy_above_hull_meV_per_atom": 5, "magnetic_order": "none"}, "run_times": {"this_property": ["Our DFT code, r²SCAN single point with Bader charges (11 atoms, 486 k-points): 62 s on 4 vCPUs (Intel Xeon)."]}}